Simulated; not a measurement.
{"formula": "SrGa12O19", "space_group": "P6_3/mmc", "property": "barrier to an ion's migration", "of": {"ion": "Sr", "charge": 2, "mechanism": "interstitial", "path": "the easiest"}, "method": {"name": "a search for hops in the learned potential PET-MAD, which gave no path to be calculated in r²SCAN", "program": "UPET 0.3.1 and ASE 3.30", "known_error": "For insulators' own interstitials we have compared only four barriers with measurements, and plain r²SCAN was 0.2 to 0.4 eV too low for F in three fluorites, and 0.06 for Ag in AgBr."}, "notes": ["Within one search, any second potential only recalculates the energies, with no atom moved, and its figures aren't given here.", "The remaining notes are on the crystal's structure and ground state.", "The gap in r²SCAN is typically 20 to 30% too narrow, by our tests."], "structure": {"cell": {"a": 5.799, "c": 22.78}, "sites": [["Sr", "2c", "1/3", "2/3", 0.25], ["Ga", "2a", 0, 0, 0], ["Ga", "2b", 0, 0, 0.25], ["Ga", "4f", "1/3", "2/3", 0.5273], ["Ga", "4f", "1/3", "2/3", 0.69], ["Ga", "12k", 0.1681, 0.3362, 0.1095], ["O", "4e", 0, 0, 0.1501], ["O", "4f", "1/3", "2/3", 0.0553], ["O", "6h", 0.8177, 0.6354, 0.25], ["O", "12k", 0.1554, 0.3108, 0.5526], ["O", "12k", 0.4955, 0.991, 0.1502]], "relaxed_in": "r²SCAN", "starting_structure": "a calculated one from the Materials Cloud three-dimensional crystals database, as copied in the data set Massive Atomic Diversity"}, "values": {"barrier_eV": null}, "ground_state": {"method": "r²SCAN", "program": "dft", "energy_above_hull_meV_per_atom": 0, "magnetic_order": "none"}, "notes_on_the_results": {"notes": ["No barrier is given, since in the learned potential PET-MAD the atoms round the interstitial rearrange too far for it to be followed from site to site. That rests on structures that the potential relaxed and DFT didn't."]}, "run_times": {"this_property": ["The learned potential PET-MAD, relaxations and nudged elastic bands for an interstitial's hops, unfinished (193 atoms): 7.2 min on 16 vCPUs (AMD EPYC)."]}}